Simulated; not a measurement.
{"material": "amorphous SiO₂/largely crystalline HfO₂ with an oxide layer of 50% Mo and 50% P", "family": "dipole layers between amorphous silica and largely crystalline hafnia", "design": {"dopant": "Mo", "codopant": "P", "share": 50}, "added_cations_1e14_per_cm2": {"Mo": 3.63, "P": 3.63}, "method": "Learned potentials made this structure. NEP89 quenched the two films, and PET-MAD relaxed them, and then, with every mass set to 25 u, melted the middle of the stack at 5000 K, held it at 3200 K for 4.5 ps, cooled it to 1400 K in 9 ps and then to 100 K, and relaxed it. r²SCAN at 500 eV (PAW, Γ point, dipole correction) then relaxed it for up to 12 steps, towards 0.12 eV/Å. Atoms tagged 0 stayed where the potentials put them, and those tagged 2 moved as one body. The undoped stacks' and crystalline oxides' values were calculated beforehand in the DFT code, with the same PAW files. A threshold shift is the vacuum step of a blank, which is the same stack with a layer of HfO₂, less this stack's. In trials with P alone, no chain of bonds joined the silica to the hafnia in 3 of 16 cells. The shift of such a cell is that of two separate faces with the oxide between them, and not of a bonded gate stack.", "check_against_measurements": "This method missed its check: for six elements, differences between mean shifts were 0.32 V off, where 0.25 was allowed and predicting no change gives 0.44. That supports a large change's direction, and not its size. The other quantities are unchecked. No measured shift was compared for Mo. No measured shift was compared for P.", "limits": "There is no silicon channel, gate metal or fixed charge, and the layer was put at the interface by hand. The potentials have no explicit long-range electrostatics. PET-MAD's energies favour large dipoles more than r²SCAN's do, so it probably exaggerates differences between layers. The slab's free faces can set its gap. The melt's height is fixed by an assumed volume for each oxide, which the added thickness mostly repeats.", "note": "This is one small glass. Its step scatters from glass to glass by 0.6 to 1.2 V, depending on the layer, so only the mean of many is a prediction. A state's shares are as the DFT code divides it among the atoms, and another division would give other shares.", "zero_of_the_shifts": "The blank only adds HfO₂ to HfO₂, which should shift nothing, yet its vacuum step lies 0.26 ± 0.05 V from that of the stack with no layer, for an unknown cause. So the zero of these shifts is unsure by about that much, and those from the blank were mostly more negative than the measured ones.", "threshold_shift_of_all_cells_V": {"mean": -0.335, "standard_error": 0.084, "cells": 124, "mean_from_the_stack_with_no_layer": -0.061}, "r2SCAN": {"vacuum_step_hafnia_less_silica_eV": -1.242, "slab_gap_eV": 2.883, "highest_filled_state_shares": {"O": 0.96, "Si": 0.0, "Hf": 0.02, "Mo": 0.01, "P": 0.01}, "lowest_empty_state_shares": {"O": 0.39, "Si": 0.01, "Hf": 0.04, "Mo": 0.56, "P": 0.0}, "threshold_shift_V": -0.599, "largest_force_left_eV_per_angstrom": 0.105, "dopants": {"Mo": {"effective_coordination_number": 3.46, "oxygen_bond_angstrom": 1.755, "share_of_its_oxygens_on_Si": 0.12, "share_of_its_oxygens_on_Hf": 0.31}, "P": {"effective_coordination_number": 3.87, "oxygen_bond_angstrom": 1.537, "share_of_its_oxygens_on_Si": 0.13, "share_of_its_oxygens_on_Hf": 0.47}}, "Si_O_Si_bridges": 46, "oxygens_on_one_Si": 4, "O_O_bonds": 0}, "structure_from_the_learned_potentials": {"cell_angstrom": [10.5, 10.5, 31.0], "elements": "O Si O Si O O Si Si O Si O Si O O O O Si O O O O Si Si O O O Si O O O O O Si O O O O Si O O O O Si O O Si Si Si O O O Si O O Si O O O O O O Si Si O O O O O Si Si Si Si O Hf O O Hf O O O Hf Hf O O O Hf O Hf O Hf O O Hf O O O O Hf O O O O O Hf Hf O O Hf Hf O O Hf Hf O Hf O O Hf O O O O O O O O Hf O Hf O Hf O O O O O O Hf O O O Hf Hf Hf Mo O Mo O O O O Mo O P Mo O O P O P O O O O O O O O O O O P O O", "tags": "001110000111110001010111100110010101011101101011111100110110000000000011112222222112121111212222121111112121222222222121111222211122121211112111111111111111111111111111111111", "positions_angstrom": [[10.264, 2.8, 5.705], [2.263, 7.018, 7.25], [4.258, 5.752, 12.952], [7.619, 0.233, 12.342], [4.336, 7.299, 10.902], [3.798, 2.827, 8.495], [10.419, 5.594, 7.745], [8.931, 3.667, 6.214], [3.517, 6.931, 6.247], [5.109, 6.976, 12.332], [5.197, 1.762, 10.266], [3.808, 2.603, 10.126], [8.213, 4.218, 11.908], [4.712, 9.966, 11.158], [2.628, 7.058, 8.83], [5.298, 7.05, 8.07], [6.586, 6.3, 8.663], [8.376, 9.442, 12.997], [7.691, 7.498, 8.728], [8.872, 6.496, 10.853], [1.378, 5.684, 7.067], [1.236, 1.583, 11.815], [4.907, 9.911, 12.788], [8.921, 2.464, 10.078], [0.509, 0.269, 11.215], [4.754, 1.205, 6.553], [3.985, 2.627, 6.89], [7.216, 0.039, 10.761], [1.118, 9.735, 18.207], [5.816, 10.239, 8.524], [1.142, 0.468, 6.336], [5.069, 8.349, 13.188], [9.658, 3.0, 8.775], [1.587, 1.253, 13.364], [2.437, 2.69, 6.342], [3.773, 0.065, 13.705], [10.167, 6.987, 8.522], [7.603, 5.622, 11.347], [3.873, 3.936, 11.065], [6.22, 0.286, 13.156], [7.506, 3.908, 5.428], [1.815, 8.488, 10.82], [5.731, 0.229, 10.108], [3.308, 9.922, 7.646], [0.165, 2.826, 11.884], [5.055, 7.336, 6.483], [0.667, 9.498, 10.239], [9.076, 7.492, 9.596], [6.574, 5.505, 10.082], [8.411, 1.625, 12.518], [9.671, 8.858, 10.186], [3.13, 4.913, 12.148], [1.452, 8.335, 6.742], [1.031, 9.946, 8.742], [2.756, 7.214, 10.433], [2.498, 1.861, 10.796], [5.306, 8.948, 6.26], [2.198, 5.914, 11.262], [6.682, 6.5, 12.371], [5.923, 6.235, 5.618], [10.247, 4.506, 8.928], [1.723, 9.815, 7.32], [6.281, 4.722, 6.189], [6.855, 5.044, 7.678], [4.933, 3.802, 6.261], [8.547, 2.899, 7.597], [9.44, 5.187, 6.524], [0.447, 2.175, 8.19], [0.943, 2.064, 6.621], [4.836, 10.209, 7.218], [2.739, 1.018, 14.474], [9.048, 2.833, 11.653], [2.446, 5.441, 20.005], [0.354, 9.088, 20.301], [0.66, 6.431, 25.509], [0.655, 8.873, 25.57], [9.409, 2.485, 25.148], [2.405, 6.48, 23.55], [4.155, 6.43, 25.507], [2.406, 1.232, 23.566], [2.406, 7.726, 25.139], [4.245, 4.107, 20.134], [0.239, 6.988, 19.29], [9.406, 9.205, 23.757], [8.168, 8.196, 18.071], [5.908, 2.485, 25.148], [2.812, 0.428, 19.704], [6.006, 1.607, 21.37], [9.328, 4.83, 20.2], [2.384, 6.807, 21.479], [5.903, 6.484, 23.549], [9.917, 6.748, 16.951], [0.659, 5.067, 24.032], [2.406, 3.95, 23.751], [7.657, 8.873, 25.572], [0.657, 3.629, 25.567], [7.556, 0.132, 21.79], [9.406, 7.728, 25.14], [0.533, 4.789, 18.071], [6.168, 8.344, 20.382], [8.907, 8.235, 20.634], [7.77, 5.702, 17.839], [4.126, 0.054, 21.885], [9.479, 6.461, 21.442], [4.157, 10.319, 24.048], [0.679, 0.004, 21.794], [9.409, 6.48, 23.553], [0.862, 4.174, 20.125], [7.658, 10.321, 24.05], [5.908, 3.955, 23.753], [7.658, 1.187, 25.525], [2.407, 2.482, 25.148], [0.657, 10.319, 24.049], [9.41, 3.951, 23.749], [7.66, 5.067, 24.03], [0.66, 1.186, 25.525], [4.155, 8.871, 25.568], [9.354, 1.304, 21.441], [4.158, 1.185, 25.524], [4.248, 2.601, 21.677], [4.211, 5.297, 21.871], [1.864, 6.807, 17.323], [2.516, 2.98, 19.952], [5.908, 9.209, 23.761], [7.66, 3.63, 25.563], [5.907, 1.236, 23.566], [5.906, 7.727, 25.139], [7.899, 7.303, 15.759], [7.626, 9.466, 19.578], [5.66, 0.3, 19.766], [4.156, 5.066, 24.031], [2.406, 9.205, 23.757], [7.643, 5.789, 21.986], [9.408, 1.232, 23.567], [0.578, 7.762, 21.837], [7.655, 6.432, 25.503], [4.14, 7.803, 21.795], [2.494, 1.512, 21.385], [0.724, 5.254, 21.887], [9.369, 0.11, 19.796], [4.156, 3.628, 25.564], [7.605, 4.066, 19.441], [4.158, 9.196, 20.304], [5.834, 6.627, 21.453], [8.937, 8.278, 14.383], [3.274, 2.531, 14.871], [2.271, 0.484, 17.802], [5.89, 2.88, 19.728], [8.83, 3.057, 18.157], [2.394, 0.318, 15.909], [8.86, 4.112, 15.612], [3.792, 6.181, 17.492], [4.9, 6.784, 16.38], [0.567, 6.329, 17.949], [9.822, 3.098, 16.545], [6.037, 5.338, 19.963], [7.885, 2.656, 21.12], [8.324, 6.945, 17.218], [9.554, 1.552, 15.943], [2.4, 3.86, 14.904], [3.061, 4.956, 15.642], [10.041, 9.172, 15.267], [2.293, 8.458, 20.222], [4.226, 4.546, 18.072], [6.728, 10.454, 17.716], [0.485, 2.503, 21.265], [1.324, 1.896, 17.847], [9.829, 7.082, 13.617], [1.021, 3.484, 15.441], [4.158, 7.119, 18.924], [4.335, 9.547, 18.143], [5.305, 0.264, 18.14], [4.438, 1.395, 17.639], [2.265, 4.175, 13.334]]}, "structure_after_r2SCAN": {"cell_angstrom": [10.5, 10.5, 31.0], "elements": "O Si O Si O O Si Si O Si O Si O O O O Si O O O O Si Si O O O Si O O O O O Si O O O O Si O O O O Si O O Si Si Si O O O Si O O Si O O O O O O Si Si O O O O O Si Si Si Si O Hf O O Hf O O O Hf Hf O O O Hf O Hf O Hf O O Hf O O O O Hf O O O O O Hf Hf O O Hf Hf O O Hf Hf O Hf O O Hf O O O O O O O O Hf O Hf O Hf O O O O O O Hf O O O Hf Hf Hf Mo O Mo O O O O Mo O P Mo O O P O P O O O O O O O O O O O P O O", "tags": "001110000111110001010111100110010101011101101011111100110110000000000011112222222112121111212222121111112121222222222121111222211122121211112111111111111111111111111111111111", "positions_angstrom": [[10.264, 2.8, 5.705], [2.263, 7.018, 7.25], [4.259, 5.741, 12.898], [7.77, 0.244, 12.243], [4.331, 7.318, 10.889], [3.798, 2.827, 8.495], [10.419, 5.594, 7.745], [8.931, 3.667, 6.214], [3.517, 6.931, 6.247], [5.095, 6.994, 12.325], [5.213, 1.762, 10.274], [3.836, 2.608, 10.104], [8.206, 4.253, 11.907], [4.889, 9.897, 11.099], [2.628, 7.058, 8.83], [5.298, 7.05, 8.07], [6.586, 6.3, 8.663], [8.657, 9.462, 12.723], [7.691, 7.498, 8.728], [8.857, 6.512, 10.848], [1.378, 5.684, 7.067], [1.229, 1.631, 11.719], [5.045, 9.892, 12.724], [8.895, 2.499, 10.071], [0.476, 0.323, 11.147], [4.754, 1.205, 6.553], [3.985, 2.627, 6.89], [7.325, 0.149, 10.67], [1.177, 9.765, 17.791], [5.816, 10.239, 8.524], [1.142, 0.468, 6.336], [4.989, 8.349, 13.197], [9.658, 3.0, 8.775], [1.611, 1.279, 13.245], [2.437, 2.69, 6.342], [3.942, 0.281, 13.442], [10.167, 6.987, 8.522], [7.587, 5.645, 11.341], [3.916, 3.972, 10.976], [6.43, 0.113, 13.133], [7.506, 3.908, 5.428], [1.824, 8.533, 10.822], [5.814, 0.262, 10.075], [3.308, 9.922, 7.646], [0.18, 2.885, 11.805], [5.055, 7.336, 6.483], [0.658, 9.515, 10.231], [9.077, 7.497, 9.589], [6.563, 5.508, 10.079], [8.458, 1.673, 12.514], [9.675, 8.862, 10.167], [3.152, 4.941, 12.033], [1.452, 8.335, 6.742], [1.031, 9.946, 8.742], [2.757, 7.257, 10.42], [2.509, 1.885, 10.734], [5.306, 8.948, 6.26], [2.191, 5.942, 11.2], [6.673, 6.55, 12.346], [5.923, 6.235, 5.618], [10.247, 4.506, 8.928], [1.723, 9.815, 7.32], [6.281, 4.722, 6.189], [6.855, 5.044, 7.678], [4.933, 3.802, 6.261], [8.547, 2.899, 7.597], [9.44, 5.187, 6.524], [0.447, 2.175, 8.19], [0.943, 2.064, 6.621], [4.836, 10.209, 7.218], [2.847, 1.093, 14.247], [9.056, 2.887, 11.637], [2.598, 5.523, 19.442], [0.491, 9.171, 19.835], [0.819, 6.525, 24.977], [0.814, 8.967, 25.038], [9.568, 2.579, 24.615], [2.564, 6.574, 23.018], [4.314, 6.524, 24.975], [2.565, 1.327, 23.034], [2.564, 7.82, 24.607], [4.397, 4.178, 19.626], [0.343, 7.051, 18.838], [9.565, 9.299, 23.225], [8.306, 8.26, 17.597], [6.067, 2.579, 24.616], [2.962, 0.509, 19.228], [6.134, 1.669, 20.86], [9.485, 4.879, 19.701], [2.542, 6.885, 20.945], [6.062, 6.578, 23.017], [10.065, 6.834, 16.479], [0.818, 5.161, 23.5], [2.565, 4.045, 23.218], [7.816, 8.967, 25.04], [0.816, 3.723, 25.034], [7.711, 0.219, 21.269], [9.565, 7.823, 24.608], [0.677, 4.89, 17.576], [6.338, 8.433, 19.894], [9.045, 8.33, 20.143], [7.913, 5.768, 17.34], [4.299, 0.153, 21.363], [9.636, 6.541, 20.905], [4.316, 10.413, 23.516], [0.829, 0.103, 21.296], [9.568, 6.575, 23.021], [1.015, 4.247, 19.59], [7.817, 10.415, 23.518], [6.067, 4.049, 23.221], [7.817, 1.281, 24.993], [2.566, 2.576, 24.616], [0.816, 10.413, 23.517], [9.569, 4.045, 23.216], [7.819, 5.161, 23.497], [0.819, 1.28, 24.993], [4.314, 8.965, 25.036], [9.504, 1.408, 20.923], [4.317, 1.279, 24.992], [4.397, 2.695, 21.187], [4.351, 5.388, 21.341], [1.999, 6.974, 16.919], [2.678, 3.058, 19.45], [6.067, 9.303, 23.228], [7.819, 3.724, 25.031], [6.066, 1.331, 23.034], [6.065, 7.821, 24.607], [8.077, 7.379, 15.282], [7.774, 9.572, 19.08], [5.811, 0.365, 19.248], [4.315, 5.161, 23.499], [2.565, 9.3, 23.225], [7.798, 5.86, 21.445], [9.566, 1.326, 23.035], [0.731, 7.832, 21.343], [7.814, 6.526, 24.971], [4.294, 7.886, 21.292], [2.649, 1.618, 20.899], [0.9, 5.334, 21.348], [9.512, 0.202, 19.294], [4.315, 3.722, 25.032], [7.736, 4.14, 18.988], [4.322, 9.252, 19.79], [5.983, 6.712, 20.925], [9.301, 8.328, 14.066], [3.33, 2.603, 14.702], [2.314, 0.538, 17.433], [6.03, 2.941, 19.235], [8.896, 3.098, 17.684], [2.509, 0.273, 15.595], [8.835, 4.045, 15.061], [3.902, 6.268, 17.079], [4.928, 6.874, 15.899], [0.708, 6.422, 17.49], [9.778, 3.052, 16.04], [6.184, 5.414, 19.455], [8.024, 2.744, 20.637], [8.47, 7.017, 16.748], [9.491, 1.494, 15.48], [2.4, 3.878, 14.692], [2.966, 5.021, 15.423], [10.348, 9.254, 14.984], [2.439, 8.553, 19.738], [4.451, 4.646, 17.58], [6.842, 10.511, 17.179], [0.638, 2.586, 20.741], [1.326, 1.925, 17.455], [10.266, 7.183, 13.311], [1.024, 3.427, 15.163], [4.338, 7.204, 18.511], [4.473, 9.596, 17.656], [5.427, 0.32, 17.622], [4.557, 1.453, 17.153], [2.252, 4.156, 13.142]]}, "run_times": ["melt and quench of 2 cells with the learned potential PET-MAD, 64 runs (174 atoms): 2,265 to 5,448 s each on 4 vCPUs (AMD EPYC, Intel Xeon).", "r²SCAN relaxation, 127 runs (174 atoms): 117 to 1,138 s each on 16 vCPUs (AMD EPYC, Intel Xeon).", "HSE06 single point, 4 runs (174 atoms): 547 to 857 s each on 16 vCPUs (AMD EPYC)."]}